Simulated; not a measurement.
{"fragment": "CH3CH2CHC", "formula": "C4H6", "face": "TiN(100)", "about": "Part of a network of reactions for the thermal atomic layer deposition of TiN on itself. The slab was cut from the crystal at rev-vdW-DF2's lattice (a = 4.230 Å), and is 6.4 Å thick, with its lowest 50% of atoms held and N and Ti outermost. In rev-vdW-DF2 it had the lowest surface energy of 6 endings with the film's own formula, of 6 low-index faces that aren't polar, each in its smallest cell. In rev-vdW-DF2's tests of this slab with Cl, CO and an adatom, a finer k-mesh than the energies' moved an energy of adsorption by up to 0.03 eV (1.4%), a wider cell (where the site was the same) by 0.010 eV (0.5%), and more held layers by 0.12 eV (6.2%), where the percentages are of those energies' mean size. Its low work function can bring the program's warning of density in the vacuum, but 7.5 Å more vacuum moved the energies of NH₃, NH₂ and Br by under 0.001 eV (0.1% of their binding). Vibrations are taken on a rigid slab, so by the reduced mass the stretch of a bond to one of its N, other than H's, can be a quarter or more too low.", "method": "Plane-wave PAW DFT. rev-vdW-DF2 made the structures and vibrations, from starts that learned potentials proposed, and r²SCAN+rVV10, optB88-vdW and RPBE are single points on those structures. optB88-vdW is close kin to rev-vdW-DF2, so their agreement shows little, and RPBE has no dispersion, so it binds large fragments too weakly. A star marks what is adsorbed. Each fragment is alone in its cell on a clean face, where a film that grows is crowded and rough. Energies are electronic, with no zero-point energy unless they say so. The slab is Ti48N48, with its lowest 48 atoms held, in a cell of 1.07 nm² by 25 Å, with a dipole correction. Its k-mesh is 2×2 shifted for structures and 3×3 for energies, which are extrapolated from a Gaussian smearing of 0.2 eV. Each energy had a search for lower electronic states. rev-vdW-DF2's also tested for a magnet, and the other methods have spin only where it found one. Free molecules and solids were relaxed in rev-vdW-DF2 too, in cells and meshes of their own, and each method has one cutoff for them and the slab. Atoms count as bonded within 1.22 times the sum of their covalent radii plus 0.1 Å, and hollows of different stacking aren't told apart. Wavenumbers are with the slab held still, so by the reduced mass the stretch of a bond to one of its atoms is too low, by up to about half where that atom is much the lighter.", "search": "The learned potential PET-MAD relaxed 112 starts, which were made by docking it at random sites. It then tried 64 changes to the lowest. Another learned potential relaxed 144 more starts. DFT relaxed 4 of the proposed structures.", "known_errors": ["Against 9 binding energies of H, O and small molecules on Ru, Rh and Ir, derived from measurements, the mean absolute error was 0.33 eV (29% of the mean size) in rev-vdW-DF2, 0.49 (43%) in r²SCAN+rVV10, 0.33 (29%) in optB88-vdW and 0.29 (25%) in RPBE. In rev-vdW-DF2, all of them were too strong. RPBE's error is mostly that of NH₃ and two alkanes, which it binds too weakly or not at all. In rev-vdW-DF2, 7 differences between them of over 0.2 eV (0.61 on average) were 25% off, and 100% had the right sign. So rev-vdW-DF2 missed our pass mark (0.2 eV and 25%, with differences under 50% off and 85% right in sign). Trends between faces are barely tested. No measured case had a halogen, a precursor or a large ligand, or was on Mo or a compound.", "A random 75 early fragments were searched again, about three times as hard and from another seed. In rev-vdW-DF2 that found a state over 0.1 eV lower (3% of a mean formation energy) in 6 of them, by at most 0.8 eV. The larger ones among them had had about 50 to 65 starts on PET-MAD, where later ones have 112."], "formation_energy_eV": {"reaction": "4 CH4(g) → CH3CH2CHC* + 5 H2(g)", "rev-vdW-DF2": 4.3, "r²SCAN+rVV10": 4.71, "optB88-vdW": 4.25, "RPBE": 5.5, "range": "1.25 eV, 27% of their mean size (0.46 eV without RPBE)", "signs": "agree"}, "in_rev-vdW-DF2": {"bonded": "C to 1 N and 2 Ti; C to 1 Ti", "bonds_to_the_slab_Å": {"C1–N(s)": [1.4], "C1–Ti(s)": [2.11, 2.36], "C2–Ti(s)": [2.57]}, "own_bonds_Å": {"C1–C2": 1.38, "C2–C4": 1.5, "C4–C7": 1.53}, "bader_charge_e": -0.2, "bader_charges_e": {"C1": -0.06, "C2": -0.16, "C4": 0.07, "C7": 0.03}, "work_function_eV": {"clean": 3.17, "with_it": 3.27}, "d_band_centre_of_the_bonded_atoms_when_clean_eV": 0.79, "largest_move_of_a_slab_atom_Å": 0.13, "wavenumbers_cm-1": "28 60 96 173 229 304 365 457 472 721 754 801 889 1016 1045 1113 1230 1246 1300 1357 1421 1438 1448 1479 2889 2922 2939 2954 2988 3002", "poses_and_their_eV_above_it_on_the_structures_mesh": [["C to 1 N and 2 Ti; C to 1 Ti", 0.0], ["C to 1 N and 2 Ti; C to 1 Ti", 0.04], ["C to 1 N and 2 Ti; C to 1 Ti", 0.05], ["C to 1 N and 2 Ti", 0.08]], "structure_Å": "C1 0.00 0.00 1.25; C2 -0.42 -0.85 2.24; H3 -1.48 -1.15 2.32; C4 0.46 -1.24 3.40; H5 0.15 -0.67 4.31; H6 1.49 -0.93 3.18; C7 0.40 -2.73 3.72; H8 -0.63 -3.06 3.94; H9 0.76 -3.33 2.86; H10 1.02 -2.98 4.59; Ti(s) -0.22 -1.94 -0.08; Ti(s) 1.51 0.68 -0.06; N(s) -0.74 0.25 0.09"}, "run_times": ["a search for a fragment's poses with the learned potential PET-MAD (106 atoms): 859 s on 16 vCPUs (Intel Xeon).", "relaxations with a learned potential, and not DFT (106 atoms): 24 s on one shared H100.", "rev-vdW-DF2 relaxation of a slab, 5 runs (96 to 106 atoms): 72 to 449 s each on 16 vCPUs (AMD EPYC, Intel Xeon).", "rev-vdW-DF2 single point on a slab, with a search for lower electronic states, 3 runs (96 to 106 atoms): 53 to 638 s each on 16 vCPUs (AMD EPYC, Intel Xeon).", "r²SCAN+rVV10 single point on a slab, with a search for lower electronic states, 2 runs (96 to 106 atoms): 141 to 205 s each on 16 vCPUs (AMD EPYC).", "optB88-vdW single point on a slab, with a search for lower electronic states, 2 runs (96 to 106 atoms): 53 to 59 s each on 16 vCPUs (AMD EPYC).", "RPBE single point on a slab, with a search for lower electronic states, 2 runs (96 to 106 atoms): 62 to 125 s each on 16 vCPUs (AMD EPYC, Intel Xeon).", "rev-vdW-DF2 force constants of an adsorbate by finite differences in the DFT code, 2 runs (106 atoms): 464 to 2,134 s each on 16 vCPUs (AMD EPYC, Intel Xeon)."]}